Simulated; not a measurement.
{"formula": "Ca2MnNbO6", "space_group": "P2_1/c", "property": "magnetic ground state among collinear orders", "method": {"name": "r²SCAN", "program": "dft", "known_error": "On oxides and halides that come out as metals without a U in our tests, it told rightly whether a magnet has a net moment or is an antiferromagnet in 25 of 44, and gave moments to 32 of 38 that have no magnetic order. Its competing phases and elements may have used any of our builds. Put on one zero, their energies agreed within 0.13 meV per atom in nine of ten, but about one magnetic run in fifty ended in another state."}, "notes": ["The moments are spins alone, and a site's is that within a sphere whose radius is about 0.4 of its atom's shortest bond.", "A label such as O2 counts that element's sites, in the structure's order.", "Plain r²SCAN's moments in the antiferromagnetic metals that we tested were about right where the measured ones are large, but 1 to 2 μB too high where those are about 2 μB or less. Plain r²SCAN also gives moments, small or large, to many metals that have no magnetic order.", "Without a U, r²SCAN can turn an insulating oxide or halide with moments into a metal."], "caution": "Some of these results are doubtful; see the notes after them.", "values": {"magnetic_order": "antiferromagnetic", "kind_of_order_is_decided_in_this_method": true, "net_moment_μB_per_formula_unit": 0.0, "site_moments_μB": {"Mn": [3.21, -3.21], "O2": [0.03, -0.03], "O3": [0.03, -0.03]}, "list_of_orders": [{"order": "the ground state's order (spins opposed in half of the Mn–Mn pairs at 5.43 Å, half at 5.46 Å, all at 5.47 Å and all at 5.63 Å)", "energy_meV_per_magnetic_atom": -6.2}, {"order": "spins opposed in all of the Mn–Mn pairs at 5.43 Å, all at 5.46 Å, none at 5.47 Å and none at 5.63 Å", "energy_meV_per_magnetic_atom": -0.2}, {"order": "parallel spins", "energy_meV_per_magnetic_atom": 0}, {"order": "spins opposed in half of the Mn–Mn pairs at 5.43 Å, half at 5.46 Å, none at 5.47 Å and all at 5.63 Å", "energy_meV_per_magnetic_atom": 0.6}]}, "structure": {"cell": {"a": 5.472, "b": 5.63, "c": 9.284, "beta": 125.71}, "sites": [["Ca", "4e", 0.2595, 0.0513, 0.7499], ["Mn", "2a", 0, 0, 0], ["Nb", "2d", 0.5, 0, 0.5], ["O", "4e", 0.1559, 0.0265, 0.2424], ["O", "4e", 0.2539, 0.6966, 0.0457], ["O", "4e", 0.3498, 0.2102, 0.0458]], "relaxed_in": "r²SCAN", "starting_structure": "a calculated one from the Alexandria database"}, "ground_state": {"method": "r²SCAN", "program": "dft", "energy_above_hull_meV_per_atom": 9}, "notes_on_the_results": {"notes": ["By their coarse meshes of k-points, the list's energies can be several meV off.", "Spins are opposed in half of the Mn–Mn pairs at 5.43 Å and in half at 5.46 Å. The spins form alternating (1 1 −1) layers, 3.9 Å apart.", "This is the lowest state found from eight collinear starts. The list's distances and energies, per Mn, are from rougher runs with fewer k-points, on the structure relaxed from parallel spins. With the full k-points, and relaxed only where that promised a gain, this state lies 6.4 meV per Mn below parallel spins. Relaxing this order promised next to no gain, so its structure is the one to which the parallel start relaxed. The list leaves out further states, from +1.3 up."]}}